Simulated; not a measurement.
{"formula": "TaVC", "space_group": "P3m1", "property": "orbital make-up of the electronic states", "method": {"name": "r²SCAN, with Löwdin's projections of the states", "program": "our DFT code", "known_error": "In our tests on 61 crystals, our DFT code and VASP agreed within 0.05 eV on a centre and 1 point on a share nine times in ten, but another choice of orbitals often changes a share by 10 to 60% of itself, and typically moves a centre by 0.1 eV, or by 0.3 for an early metal's d and 0.7 for a metal's p."}, "notes": ["Our DFT code projects the states on free atoms' orbitals, made orthogonal by Löwdin's method, and our own script averages over energy, so counts and shares are approximate.", "A shell's centre is the mean energy of the middle 80% of its filled states, over all its element's atoms, and its marks are the means around their 10% and 90% points. Its count includes its share of the bonds, so a formally empty shell has one too.", "Energies are from the Fermi level, and states are counted down to −17 eV. A shell may have gaps between its marks, so its centre is a mean and needn't be a level. Weight in a distant band can pull a mark far out, and the centre too.", "Densities of states are of both spins, and are converged to about 5%, except beside narrow peaks and in dips. Those at the Fermi level are averaged over about 0.1 eV, so beside a steep edge they take in its tail.", "The rest of the states lies in shells that aren't named, such as most elements' outer s, or in no orbital, as between the atoms. Most metals' empty p shells aren't projected on, so their neighbours' counts and shares take in part of that weight.", "These states are calculated without spin–orbit coupling, which would split Ta 5d."], "values": {"filled_shells": {"Ta 5d": {"electrons_per_atom": 3.9, "centre_eV": -3.04, "lower_mark_eV": null, "upper_mark_eV": -0.8}, "V 3d": {"electrons_per_atom": 3.8, "centre_eV": -2.3, "lower_mark_eV": -5.8, "upper_mark_eV": -0.6}, "C 2p": {"electrons_per_atom": 3.3, "centre_eV": -4.64, "lower_mark_eV": -6.3, "upper_mark_eV": -2.6}}, "states_at_the_fermi_level_per_eV_per_atom": 0.3, "mean_states_per_eV_per_atom_in_ranges_from_the_fermi_level": {"−1.5 to 0 eV": 0.59, "−0.3 to 0 eV": 0.21, "0 to 0.3 eV": 0.47, "0 to 1.5 eV": 0.55}, "shares_at_the_fermi_level_percent": {"V 3d": 64, "Ta 5d": 32, "C 2p": 2, "the rest": 2}, "states_at_the_fermi_level_per_eV_per_atom_of_its_element": {"Ta 5d": 0.28, "V 3d": 0.57, "C 2p": 0.021}}, "structure": {"cell": {"a": 3.01, "c": 4.723}, "sites": [["Ta", "1a", 0, 0, 0], ["V", "1b", "1/3", "2/3", 0.4948], ["C", "1c", "2/3", "1/3", 0.7241]], "relaxed_in": "r²SCAN", "starting_structure": "a calculated one from the Alexandria database"}, "ground_state": {"method": "r²SCAN", "program": "our DFT code", "energy_above_hull_meV_per_atom": 58, "magnetic_order": "none"}, "notes_on_the_results": {"notes": ["Part of Ta 5d lies far down, among the s bands, which pull its lower mark down to −7.9 eV, so that isn't given as a value.", "Within 1.5 eV of the Fermi level the density of states, per eV and atom and averaged over about 0.1 eV, is highest (1.03) at −0.65 eV. It stays above half of that from −1.08 to −0.43 eV. Within 1.5 eV of the Fermi level it is lowest (0.21) at −0.15 eV."]}, "run_times": {"this_property": ["Our DFT code, r²SCAN single point with density of states (3 atoms, 1,568 k-points, 8,750-point k-mesh for the density of states): 23 s on 4 vCPUs (AMD EPYC)."]}}